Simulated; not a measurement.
{"series": "SiF(CH3)2*, on the clean faces of conductors", "what_changes": "the face", "about": "These values are gathered from the members' own records, and the series may have further members that aren't given here. A pair of members is compared in the methods that have both. The methods disagree on it if two put it in opposite orders, each by more than any stated margin, and it's otherwise too close to tell if one is within that margin. Signs are counted likewise. A percentage is null where the mean size is within the margin. Agreement between methods doesn't show that they're right.", "quantities": [{"quantity": "the energy of 2 CH4(g) + SiH4(g) + HF(g) → SiF(CH3)2* + 3.5 H2(g), in eV", "methods_and_checks": ["Plane-wave PAW DFT. rev-vdW-DF2 made the structures and vibrations, from starts that learned potentials proposed, and r²SCAN+rVV10, optB88-vdW and RPBE are single points on those structures. optB88-vdW is close kin to rev-vdW-DF2, so their agreement shows little, and RPBE has no dispersion, so it binds large fragments too weakly. A star marks what is adsorbed. Each fragment is alone in its cell on a clean face, where a film that grows is crowded and rough. Energies are electronic, with no zero-point energy unless they say so. Against 9 binding energies of H, O and small molecules on Ru, Rh and Ir, derived from measurements, the mean absolute error was 0.33 eV (29% of the mean size) in rev-vdW-DF2, 0.49 (43%) in r²SCAN+rVV10, 0.33 (29%) in optB88-vdW and 0.29 (25%) in RPBE. In rev-vdW-DF2, all of them were too strong. RPBE's error is mostly that of NH₃ and two alkanes, which it binds too weakly or not at all. In rev-vdW-DF2, 7 differences between them of over 0.2 eV (0.61 on average) were 25% off, and 100% had the right sign. So rev-vdW-DF2 missed our pass mark (0.2 eV and 25%, with differences under 50% off and 85% right in sign). Trends between faces are barely tested. No measured case had a halogen, a precursor or a large ligand, or was on Mo or a compound."], "members": [{"member": "Ir(111)", "rev-vdW-DF2": -2.21, "r²SCAN+rVV10": -2.49, "optB88-vdW": -2.32, "RPBE": -1.04}, {"member": "Mo(110)", "rev-vdW-DF2": -2.04, "r²SCAN+rVV10": -2.27, "optB88-vdW": -2.06, "RPBE": -0.82}, {"member": "Pt(111)", "rev-vdW-DF2": -2.37, "r²SCAN+rVV10": -2.67, "optB88-vdW": -2.5, "RPBE": -1.19}, {"member": "Ru(0001)", "rev-vdW-DF2": -2.0, "r²SCAN+rVV10": -2.32, "optB88-vdW": -2.01, "RPBE": -0.68}, {"member": "W(110)", "rev-vdW-DF2": -2.07, "r²SCAN+rVV10": -2.37, "optB88-vdW": -2.06, "RPBE": -0.86}], "agreement": {"margin": 0.05, "all methods but RPBE": {"on_each_member's_sign": {"agree": 5, "disagree": 0}, "on_each_pair's_order": {"agree": 7, "disagree": 0, "too_close_to_tell": 3}}, "all methods": {"on_each_member's_sign": {"agree": 5, "disagree": 0}, "on_each_pair's_order": {"agree": 7, "disagree": 0, "too_close_to_tell": 3}}, "r²SCAN+rVV10 against rev-vdW-DF2": {"on_each_member's_sign": {"agree": 5, "disagree": 0}, "on_each_pair's_order": {"agree": 7, "disagree": 0, "too_close_to_tell": 3}, "mean_difference": -0.286, "mean_absolute_difference_as_percent_of_the_mean_size": 13.4, "mean_absolute_difference_in_changes_between_members_as_percent_of_their_mean_size": 22.0}, "optB88-vdW against rev-vdW-DF2": {"on_each_member's_sign": {"agree": 5, "disagree": 0}, "on_each_pair's_order": {"agree": 7, "disagree": 0, "too_close_to_tell": 3}, "mean_difference": -0.052, "mean_absolute_difference_as_percent_of_the_mean_size": 2.6, "mean_absolute_difference_in_changes_between_members_as_percent_of_their_mean_size": 41.8}, "RPBE against rev-vdW-DF2": {"on_each_member's_sign": {"agree": 5, "disagree": 0}, "on_each_pair's_order": {"agree": 8, "disagree": 0, "too_close_to_tell": 2}, "mean_difference": 1.22, "mean_absolute_difference_as_percent_of_the_mean_size": 57.1, "mean_absolute_difference_in_changes_between_members_as_percent_of_their_mean_size": 37.4}}}]}